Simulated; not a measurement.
{"material": "amorphous Ti₇₅Ge₁₅Pb₁₀ oxide", "family": "optical oxide films and glasses", "design": {"base": "Ti", "second": "Ge", "second_percent": 15, "third": "Pb", "third_percent": 10, "fourth": null, "fourth_percent": 0}, "nominal_atomic_percent": {"Ge": 5.17, "O": 65.52, "Pb": 3.45, "Ti": 25.86}, "method": "The learned potential PET-MAD-S 1.6 cooled 6 melts of about 100 atoms (starting temperature 3000 to 3300 K) at 66 to 72 K/ps, with its pressure corrected to DFT's, to 45% of their starting temperature, and then to 300 K in a few ps. r²SCAN+rVV10 then relaxed each glass's atoms and volume at 0 K. Springs kept the hot anions from pairing. So fast a quench leaves more disorder than a real glass has, and the composition may really crystallise or unmix. VASP then calculated the cells in r²SCAN+rVV10 at one k-point, without spin. A cell counts as relaxed if no force is over 0.15 eV/Å. A learned potential proposes how the ions follow a strain or a field, and directions in which it slides are pinned. That can leave one cell's modulus a fifth too high. The moduli are Voigt's averages, an upper bound. Neighbours are counted within 1.32 times the cation's usual distance to its three nearest anions, and their means are over the cations. The mean bond length averages each kind of bond's median. The formation energy is from the elements' crystals and molecules, whose runs had their own cutoff and k-meshes, with no correction. The electrons' responses are plain r²SCAN's. The spectrum is of independent electrons on a finer mesh, with the empty bands raised by HSE06's shift. Tauc's line is fitted where α is 30,000 to 200,000 per cm, and no gap is given where it ends well below the cells' lowest transitions. The index is at 633 nm, from ε∞ in a finite field, with that spectrum's dispersion.", "check_against_measurements": {"summary": "Against measurements on dense films and bulk glasses of oxides and oxynitrides, this method's mean error, and its root-mean-square error in a change, were: density 1% low and 5% (45 cases); Young's modulus 18% low and 21% (29 cases); index 1% high and 3% (34 cases); dielectric constant κ 3% low and 37% (76 cases); Tauc gap 13% low and 23% (31 cases, and 1 with no value). Over amorphous materials of all sorts, they were 1% high and 2% for 50 bond lengths, and 1% high and 13% for 53 coordination numbers. No formation energy or thermal conductivity was compared.", "properties": {"density": {"bar": "met", "least_change_taken_as_resolved": "12%"}, "Young's modulus": {"bar": "missed, with an error in a change of 21% (23% among films), against a bar of 11% and 64% for predicting no change", "least_change_taken_as_resolved": "26%"}, "refractive index": {"bar": "missed, with an error in a change of 4.1% among films, against a bar of 3.5% and 19% for predicting no change", "least_change_taken_as_resolved": "7%"}, "dielectric constant κ": {"bar": "missed, with an error in a change of 37% (45% among films), against a bar of 15% and 90% for predicting no change", "least_change_taken_as_resolved": "57%"}, "Tauc gap": {"bar": "missed, with an error in a change of 23%, against a bar of 9% and 39% for predicting no change", "least_change_taken_as_resolved": "26%"}, "mean bond length": {"bar": "missed, with an error in a change of 2.7% among films, against a bar of 2% and 22% for predicting no change", "least_change_taken_as_resolved": "4%"}, "mean coordination number": {"bar": "missed, with an error in a change of 13% (15% among films), against a bar of 10% and 69% for predicting no change", "least_change_taken_as_resolved": "17%"}}}, "density_g_per_cm3": {"mean": 4.514, "standard_error": 0.066, "cells": 6}, "youngs_modulus_gpa": {"mean": 93.697, "standard_error": 7.159, "cells": 6}, "refractive_index": {"mean": 2.312, "standard_error": 0.013, "cells": 4}, "static_dielectric_constant": {"mean": 25.085, "standard_error": 0.931, "cells": 4}, "tauc_gap_ev": {"mean": 3.856, "standard_error": 0.12, "cells": 4}, "mean_coordination": {"mean": 5.505, "standard_error": 0.055, "cells": 6}, "mean_bond_length_angstrom": {"mean": 1.993, "standard_error": 0.002, "cells": 6}, "formation_energy_ev_per_atom": {"mean": -2.915, "standard_error": 0.006, "cells": 6}, "reuss_lower_bound_on_youngs_modulus_gpa": 82.206, "neighbours": {"Ge": {"O": {"number": 4.484, "median_distance_angstrom": 1.782}}, "O": {"Ge": {"number": 0.352, "median_distance_angstrom": 1.782}, "Pb": {"number": 0.349, "median_distance_angstrom": 2.57}, "Ti": {"number": 2.197, "median_distance_angstrom": 1.935}}, "Pb": {"O": {"number": 6.571, "median_distance_angstrom": 2.57}}, "Ti": {"O": {"number": 5.564, "median_distance_angstrom": 1.935}}}, "spectrum": {"note": "Near and below the gap it includes the defect states that so fast a quench leaves.", "photon_energy_ev": [2.9, 3.4, 3.9, 4.4, 4.9, 5.4, 5.9, 6.4, 6.9], "epsilon_2": [0.0, 0.015, 0.189, 0.955, 3.436, 5.39, 6.126, 5.971, 5.668]}, "notes_on_the_results": {"remarks": ["HSE06's highest filled and lowest empty levels at Γ, which may be a defect's, lie 3.95, 3.46, 4.01, 3.19 eV apart in the cells. It puts the six levels on each side of the gap 1.11 eV further apart, on average, than r²SCAN does.", "Tauc's line is fitted to the cells' mean r²SCAN spectrum of independent electrons, raised by that much, where α is 30,000 to 200,000 cm⁻¹. α first reaches 10,000 cm⁻¹ at 3.85 eV and 100,000 cm⁻¹ at 4.50 eV.", "The cells' own indices are 2.278, 2.331, 2.304, 2.335, and those cells' mean density is 4.585 g/cm³."]}, "run_times": ["melt and quench on the learned potential PET-MAD-S 1.6 (with VASP's single points, to correct its pressure), 6 runs (99 to 102 atoms): 4,293 to 11,618 s each on 4 vCPUs (AMD EPYC, Intel Xeon).", "r²SCAN+rVV10 relaxation in VASP, 6 runs (99 to 102 atoms): 1,736 to 3,797 s each on 16 vCPUs (AMD EPYC, Intel Xeon).", "r²SCAN response to a field in VASP, 4 runs (99 to 102 atoms): 1,039 to 3,180 s each on 16 vCPUs (AMD EPYC, Intel Xeon).", "r²SCAN+rVV10 force constants in VASP, 4 runs (99 to 102 atoms): 1,199 to 2,330 s each on 16 vCPUs (AMD EPYC, Intel Xeon).", "r²SCAN+rVV10 elastic constants in VASP, 6 runs (99 to 102 atoms): 2,092 to 5,696 s each on 16 vCPUs (AMD EPYC, Intel Xeon).", "HSE06 levels in VASP, 4 runs (99 to 102 atoms): 241 to 342 s each on 16 vCPUs (AMD EPYC, Intel Xeon).", "r²SCAN optical spectrum in VASP, 4 runs (99 to 102 atoms): 700 to 1,074 s each on 16 vCPUs (Intel Xeon).", "r²SCAN response to a field in VASP (again, by damped steps, as the Born charges had missed their sum rule) (101 atoms): 3,741 s on 16 vCPUs (AMD EPYC)."]}